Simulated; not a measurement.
{"formula": "Na4CoAuO5", "space_group": "Cmcm", "property": "relaxed structure and formation energy", "method": {"name": "r²SCAN+U (U = 2.3 eV on Co)", "program": "dft", "known_error": "On oxides and halides with a U in our tests, it missed measured formation enthalpies by 0.03 eV per atom and volumes by 1% on average. Its competing phases and elements may have used any of our builds. Put on one zero, their energies agreed within 0.13 meV per atom in nine of ten, but about one magnetic run in fifty ended in another state."}, "notes": ["A learned potential took the relaxation's first steps, and DFT finished it. No distortion of lower symmetry was looked for, except any that an order of spins or orbitals brings, so the crystal may be unstable against one.", "The values with spin–orbit coupling rest on a further run, with no atom moved and the spins started along c. All the others leave it out.", "The hull is built from a list of measured and predicted phases of these elements, in the same method. Most of those were relaxed by a learned potential and then loosely by DFT, which in a few left the potential's cell as it was.", "The energies of the metals with a U, and of O₂, F₂ and Cl₂, each have a shift that is fitted to measured formation enthalpies.", "A label such as Na1 counts that element's sites, in the structure's order.", "The formation energy is relative to bcc Na, Co's fitted energy, fcc Au and O₂'s fitted energy.", "Our list of phases has no other structure of this formula, so none was compared.", "In our tests on oxides, the gap in r²SCAN with a U missed measured ones by 0.5 eV on average, and was about as often too wide as too narrow.", "r²SCAN+U can choose the wrong magnetic order, or give one to a crystal that really has none."], "caution": "Some of these results are doubtful; see the notes after them.", "values": {"formation_energy_eV_per_atom": -1.352, "energy_above_hull_meV_per_atom": 12, "band_gap_eV": 2.51, "gap_is_direct": false, "least_direct_gap_eV": 2.54, "density_g_per_cm3": 4.99, "volume_Å3_per_atom": 12.94, "magnetic_order": "antiferromagnetic", "kind_of_order_is_decided_in_this_method": true, "net_moment_μB_per_formula_unit": 0.0, "formation_energy_with_spin_orbit_eV_per_atom": -1.361, "band_gap_with_spin_orbit_eV": 2.46, "dimensions_of_bonding": 3, "is_polar": false, "nearest_neighbours_Å": {"Co–O": 1.75, "Au–O": 2.0, "Na–O": 2.28}, "neighbours": {"Na1": "6 O (2 at 2.34, 2 at 2.36 and 2 at 3.10 Å) and 2 Na at 3.11 Å", "Na2": "5 O (1 at 2.28, 2 at 2.37 and 2 at 2.38 Å) [distorted NaO₅ square pyramid]", "Co": "5 O (1 at 1.75 and 4 at 2.04 Å) [CoO₅ square pyramid]", "Au": "4 O at 2.00 Å [AuO₄ square, angles 82 to 98°]", "O1": "1 Co at 1.75 Å and 6 Na (2 at 2.28 and 4 at 3.10 Å)", "O2": "1 Au at 2.00 Å, 1 Co at 2.04 Å (Au–O–Co 98°) and 4 Na at 2.34 to 2.38 Å"}, "shortest_distances_of_other_pairs_Å": {"Na–Co": 2.98, "Co–Au": 3.04, "Na–Au": 3.11}, "lowest_mixture_of_other_formulas": [{"formula": "Na3AuO3", "space_group": "P4_2/mnm", "share_of_atoms": 0.636, "formation_energy_eV_per_atom": -1.268, "structure_is_from": "the Materials Project"}, {"formula": "NaCoO2", "space_group": "R-3m", "share_of_atoms": 0.364, "formation_energy_eV_per_atom": -1.532, "structure_is_from": "the Materials Project"}], "energy_above_that_mixture_meV_per_atom": 12}, "measured": ["Measured at an unlisted temperature: a = 9.496 Å, b = 5.775 Å and c = 10.421 Å (Mader and Hoppe, Zeitschrift für anorganische und allgemeine Chemie, 1992; COD 1510098). The relaxed volume is 0.4% smaller. In the measured cell, the relaxed fractional coordinates put every atom within 0.04 Å of its measured place.", "Measured on Na4CoAuO5 (P21/m): volume 12.99 Å³/atom (diffraction)."], "structure": {"cell": {"a": 9.44, "b": 5.772, "c": 10.445}, "sites": [["Na", "8e", 0.3298, 0, 0], ["Na", "8g", 0.1857, 0.1741, 0.25], ["Co", "4c", 0, 0.7287, 0.25], ["Au", "4a", 0, 0, 0], ["O", "4c", 0, 0.4256, 0.25], ["O", "16h", 0.1399, 0.1529, 0.6169]], "relaxed_in": "r²SCAN+U (U = 2.3 eV on Co)", "before_relaxation": {"source": "a measured one from the Crystallography Open Database", "space_group": "Cmcm", "cell": {"a": 9.496, "b": 5.775, "c": 10.421}, "sites": [["Na", "8e", 0.3318, 0, 0], ["Na", "8g", 0.1856, 0.1795, 0.25], ["Co", "4c", 0, 0.7336, 0.25], ["Au", "4a", 0, 0, 0], ["O", "4c", 0, 0.4316, 0.25], ["O", "16h", 0.1383, 0.1494, 0.6172]]}}, "notes_on_the_results": {"notes": ["Through its 6 O, Na1 shares edges with 7 Na, 2 Co and 1 Au, and corners with 8 Na (Na–O–Na 115 to 164°), 2 Co and 2 Au. Through its 5 O, Na2 shares edges with 6 Na and 2 Co, and corners with 5 Na (Na–O–Na 101 to 162°), 1 Co and 4 Au. Through its 5 O, Co shares edges with 8 Na and 2 Au, and corners with 6 Na. Through its 4 O, Au shares edges with 2 Na and 2 Co, and corners with 12 Na.", "The relaxed crystal is itself among the listed phases, and the Materials Project or the COD lists a sample in its space group.", "Occupations of the d shells' natural orbitals, out of 1 for each spin, with U = 2.3 eV on Co: Co, majority 1.00 × 3, 0.99 × 2 and minority 1.00, 0.34, 0.27, 0.23, 0.20.", "The electrons with a U may settle in several states, and this is the lowest that a search found in this cell.", "The band gap is indirect, from a point near k = (0.61, 0, 0) to a point near k = (0, 0.36, 0.46). The least direct gap lies at a point near k = (0, 0.2, 0.5). Here k is in the reciprocal axes of the conventional cell."]}, "run_times": {"relaxation_and_ground_state": ["The learned potential PET-OMat, first guess at the structure, which DFT may not use (22 atoms): 12 s on 4 vCPUs (Intel Xeon).", "r²SCAN+U single point, 9 runs (22 atoms): from 10 s (32 k-points, light settings) to 36 s (144 k-points) on 4 vCPUs (AMD EPYC), summing to 3.6 min.", "r²SCAN+U single point, 9 runs (spin-polarised): from 10 s (44 atoms, 16 k-points, light settings) to 24 s (22 atoms, 144 k-points) on 16 vCPUs (AMD EPYC), summing to 2.5 min.", "r²SCAN+U search for the lowest filling of the orbitals, 2 runs (22 atoms, 12 k-points, spin-polarised, light settings): 28 to 49 s each on 4 vCPUs (AMD EPYC).", "r²SCAN+U relaxation (22 atoms, 32 k-points, spin-polarised, 6 steps): 18 s on 16 vCPUs (AMD EPYC).", "r²SCAN+U relaxation (22 atoms, 32 k-points, 7 steps): 45 s on 4 vCPUs (AMD EPYC).", "r²SCAN+U single point with band energies, 3 runs (22 atoms, 144 k-points, spin-polarised): from 26 s (bands at 10 k-points) to 49 s (bands at 58 k-points) on 16 vCPUs (AMD EPYC), summing to 2.0 min.", "r²SCAN+U single point with band energies (22 atoms, 24 k-points, bands at 12 k-points, spin-polarised): 50 s on 4 vCPUs (AMD EPYC).", "r²SCAN+U+SOC single point with band energies (22 atoms, 24 k-points, bands at 12 k-points): 2.0 min on 16 vCPUs (AMD EPYC).", "Together these used 2.3 vCPU-hours."]}}